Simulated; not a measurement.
{"formula": "C18H8N2", "space_group": "P2_1/c", "property": "spin–orbit splittings at the band edges", "method": {"name": "r²SCAN with spin–orbit coupling", "program": "dft", "known_error": "In our tests on 11 semiconductors with no atom heavier than tellurium, r²SCAN's split-off energies were typically 5% under the measured ones (in Carrier and Wei, arXiv:cond-mat/0403409), while its gaps are usually too narrow, and its spin splittings have had only one test against measurement (Sakano et al., arXiv:1205.3005)."}, "notes": ["The bands, and so the gap, were made self-consistent with spin–orbit coupling, with no atom moved.", "The crystal has an inversion, which with time reversal keeps every level twofold, so no band's spins are split.", "Coordinates of k are in the reciprocal axes of the conventional cell.", "The remaining notes are on the crystal's structure and ground state.", "In a crystal of molecules, the gap in r²SCAN+rVV10 was typically 35 to 45% narrower than by G₀W₀ in our tests."], "values": {"r²SCAN_gap_without_the_coupling_eV": 2.1, "r²SCAN_gap_with_the_coupling_eV": 2.1, "valence_top_at": "near k = (0.12, 0, 0.28)", "conduction_bottom_at": "zone-boundary point k = (0.5, 0, 0)", "valence_spin_splitting_meV": 0, "valence_spin_splitting_coefficient_α_eV_Å": 0, "conduction_spin_splitting_meV": 0, "conduction_spin_splitting_coefficient_α_eV_Å": 0}, "structure": {"cell": {"a": 3.708, "b": 17.658, "c": 9.701, "beta": 101.58}, "sites": [["C", "4e", 0.0044, 0.0985, 0.1278], ["C", "4e", 0.0685, 0.7496, 0.3308], ["C", "4e", 0.0905, 0.0165, 0.5582], ["C", "4e", 0.1742, 0.1352, 0.2497], ["C", "4e", 0.2148, 0.6412, 0.4792], ["C", "4e", 0.2504, 0.7192, 0.4574], ["C", "4e", 0.2596, 0.0463, 0.6669], ["C", "4e", 0.3989, 0.607, 0.6046], ["C", "4e", 0.4382, 0.0778, 0.7861], ["H", "4e", 0.0402, 0.0382, 0.1155], ["H", "4e", 0.0931, 0.6904, 0.8101], ["H", "4e", 0.3472, 0.1036, 0.3339], ["H", "4e", 0.4223, 0.7534, 0.5376], ["N", "4e", 0.1406, 0.2093, 0.2717]], "relaxed_in": "r²SCAN+rVV10", "starting_structure": "a measured one from the Crystallography Open Database"}, "ground_state": {"method": "r²SCAN+rVV10", "program": "dft", "energy_above_hull_meV_per_atom": 477, "magnetic_order": "none"}, "notes_on_the_results": {"notes": ["Without the coupling, neither edge is a threefold level that lies clear of the other bands, so no split-off energy is given."]}, "run_times": {"this_property": ["r²SCAN single point, 2 runs (56 atoms): 10 s (16 k-points) and 22 s (80 k-points) on 16 vCPUs (Intel Xeon).", "r²SCAN single point with band energies, 3 runs (56 atoms, 16 k-points): from 10 s (bands at 47 k-points) to 29 s (bands at 31 k-points) on 16 vCPUs, summing to 66 s.", "r²SCAN+SOC single point with band energies (56 atoms, 16 k-points, with a search for the band edges over many further k-points): 29 s on 16 vCPUs (Intel Xeon).", "Together these used 34 vCPU-minutes."]}}